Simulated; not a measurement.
{"formula": "Sc4SnSbO", "space_group": "Cmcm", "property": "electric field gradients and quadrupole couplings", "method": {"name": "r²SCAN", "program": "dft", "known_error": "In our tests on 74 crystals, 83 quadrupole couplings of various elements lay typically 10% from the measured ones, and within 25% four times in five, though small ones can be far off."}, "notes": ["The gradients are for atoms at rest. Vzz is the tensor's principal value of largest size. A coupling is the size of eQVzz/h, for the isotope's tabulated quadrupole moment Q (Stone, IAEA, INDC(NDS)-0833, 2021). A site's number counts its element's sites in the structure's order.", "Spin–orbit coupling is left out, which can move the gradients at and beside Sn and Sb. In our tests it moved some heavy elements' by next to nothing, and Bi's in Bi₂Se₃ by over half."], "caution": "Some of these results are doubtful; see the notes after them.", "structure": {"cell": {"a": 5.993, "b": 15.697, "c": 5.991}, "sites": [["Sc", "4c", 0, 0.0786, 0.25], ["Sc", "4c", 0, 0.4215, 0.25], ["Sc", "8d", 0.25, 0.25, 0], ["Sn", "4c", 0, 0.609, 0.25], ["Sb", "4c", 0, 0.8908, 0.25], ["O", "4c", 0, 0.2508, 0.25]], "relaxed_in": "r²SCAN", "starting_structure": "a calculated one from the Alexandria database"}, "values": {"sites": {"Sc1": {"Vzz_1e21_V_per_m2": 0.76, "asymmetry": 0.96, "isotope": "45Sc", "quadrupole_coupling_size_MHz": 4.06, "highest_NQR_line_MHz": 0.784}, "Sc2": {"Vzz_1e21_V_per_m2": 1.03, "asymmetry": 0.02, "isotope": "45Sc", "quadrupole_coupling_size_MHz": 5.46, "highest_NQR_line_MHz": 1.17}, "Sc3": {"Vzz_1e21_V_per_m2": -4.37, "asymmetry": 0.44, "isotope": "45Sc", "quadrupole_coupling_size_MHz": 23.3, "highest_NQR_line_MHz": 4.88}, "Sn": {"Vzz_1e21_V_per_m2": -1.68, "asymmetry": 0.18}, "Sb": {"Vzz_1e21_V_per_m2": -0.99, "asymmetry": 0.2, "Vzz_axis": "along b (towards a neighbouring Sc)", "isotope": "121Sb", "quadrupole_coupling_size_MHz": 13.0, "highest_NQR_line_MHz": 3.87}, "O": {"Vzz_1e21_V_per_m2": 3.72, "asymmetry": 0.0, "isotope": "17O", "quadrupole_coupling_size_MHz": 2.3, "highest_NQR_line_MHz": 0.691}}}, "ground_state": {"method": "r²SCAN", "program": "dft", "energy_above_hull_meV_per_atom": 81, "magnetic_order": "none"}, "notes_on_the_results": {"notes": ["By Löwdin's projections, Sb's p orbital along the axis of Vzz holds 1.36 electrons, and the two across it 1.35 each on average. These counts move charge from anions to cations, so they compare only between sites with like neighbours, and to about 0.03 electron. In our tests an imbalance of under 0.2 electron followed the gradient poorly.", "At Sc1, Sc2, Sc3, Sn and O, a coarser mesh of k-points may change the gradient by up to a quarter, or by 0.04 × 10²¹ V/m² where it is small.", "Where the asymmetry is near 1, Vzz's sign and axis say little."]}, "run_times": {"this_property": ["r²SCAN single point with electric field gradients, 2 runs (14 atoms): 18 s (420 k-points) and 26 s (672 k-points) on 16 vCPUs (Intel Xeon).", "r²SCAN single point (14 atoms, 420 k-points, spin-polarised): 2.0 min on 16 vCPUs (Intel Xeon).", "Together these used 43 vCPU-minutes."]}}